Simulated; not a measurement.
{"formula": "Sc2FeGa8", "space_group": "P4/mmm", "property": "magnetic moments under pressure", "method": {"name": "r²SCAN, from cells of slightly less and more volume with the shape and atoms relaxed, at 0 K", "program": "dft", "known_error": "In our tests of r²SCAN on three strongly magnetic metals, the net moment's fall with pressure was within 12% of the measured one in two of them, but three times too small in YFe₂, and in 29 crystals whose d ln m/d ln V was 1 or more, another meta-GGA found no magnetic order in half, and typically differed by a factor of two in the rest."}, "notes": ["The remaining notes are on the crystal's structure and ground state.", "r²SCAN puts the magnetic metals Cr, Fe and Co too low in energy beside many of their compounds, so one that has been made can seem unstable, most of all where that element is among its competing phases.", "r²SCAN can give a metal moments that are too large, or that the real one lacks, and can choose the wrong order."], "structure": {"cell": {"a": 4.093, "c": 10.766}, "sites": [["Sc", "2g", 0, 0, 0.3111], ["Fe", "1a", 0, 0, 0], ["Ga", "2e", 0, 0.5, 0.5], ["Ga", "2h", 0.5, 0.5, 0.3085], ["Ga", "4i", 0, 0.5, 0.1232]], "relaxed_in": "r²SCAN", "starting_structure": "a calculated one, made by putting other elements into a structure from the Materials Project or the Crystallography Open Database and relaxing it with the learned potential PET-OMat"}, "values": {"log_moment_slope_with_log_volume": 1.78, "hydrostatic_bulk_modulus_GPa": 89.1}, "ground_state": {"method": "r²SCAN", "program": "dft", "energy_above_hull_meV_per_atom": 3, "magnetic_order": "antiferromagnetic"}, "notes_on_the_results": {"notes": ["With 2% less and more volume (steps of 0.02 in ln V), and the shape and atoms relaxed, in the same magnetic order, the pressure changes by +1.87 and −1.69 GPa, which is a bulk modulus of 89.1 GPa. Each 1% of volume changes a by 0.36% and c by 0.29%.", "The integral of the spin density's size, which is 0.23 μB per atom, changes by −3.57% when squeezed and by +3.54% when stretched, so d ln m/d ln V is 1.78."]}, "run_times": {"this_property": ["r²SCAN relaxation in a fixed cell, 5 runs (22 atoms, 243 k-points, spin-polarised): from 29 s to 91 s (both of those: 3 steps) on 16 vCPUs, summing to 4.1 min."]}}